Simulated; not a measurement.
{"formula": "BaIn2Se2S2", "space_group": "Cccm", "property": "electric field gradients and quadrupole couplings", "method": {"name": "r²SCAN+rVV10", "program": "dft", "known_error": "In our tests on 74 crystals, 83 quadrupole couplings of various elements lay typically 10% from the measured ones, and within 25% four times in five, though small ones can be far off."}, "notes": ["The gradients are for atoms at rest. Vzz is the tensor's principal value of largest size. A coupling is the size of eQVzz/h, for the isotope's tabulated quadrupole moment Q (Stone, IAEA, INDC(NDS)-0833, 2021).", "Spin–orbit coupling is left out, which can move the gradients at and beside In. In our tests it moved some heavy elements' by next to nothing, and Bi's in Bi₂Se₃ by over half.", "The remaining notes are on the crystal's structure and ground state.", "The gap in r²SCAN+rVV10 is typically 20 to 30% too narrow, by our tests."], "values": {"sites": {"Ba": {"Vzz_1e21_V_per_m2": 4.9, "asymmetry": 0.29, "isotope": "137Ba", "quadrupole_coupling_size_MHz": 27.9, "highest_NQR_line_MHz": 14.2}, "In": {"Vzz_1e21_V_per_m2": -7.91, "asymmetry": 0.34, "Vzz_axis": "at 18° to its shortest bond (to S)", "isotope": "115In", "quadrupole_coupling_size_MHz": 148, "highest_NQR_line_MHz": 24.4}, "Se": {"Vzz_1e21_V_per_m2": -22.3, "asymmetry": 0.34}, "S": {"Vzz_1e21_V_per_m2": -9.56, "asymmetry": 0.52, "isotope": "33S", "quadrupole_coupling_size_MHz": 16.0, "highest_NQR_line_MHz": 8.37}}}, "structure": {"cell": {"a": 6.68, "b": 11.146, "c": 11.118}, "sites": [["Ba", "4a", 0, 0, 0.25], ["In", "8l", 0.0035, 0.2711, 0], ["Se", "8k", 0.25, 0.25, 0.3236], ["S", "8l", 0.2212, 0.0834, 0]], "relaxed_in": "r²SCAN+rVV10", "starting_structure": "a calculated one, made by putting other elements into a structure from the Materials Project or the Crystallography Open Database and relaxing it with the learned potential PET-OMat"}, "ground_state": {"method": "r²SCAN+rVV10", "program": "dft", "energy_above_hull_meV_per_atom": 13, "magnetic_order": "none"}, "notes_on_the_results": {"notes": ["By Löwdin's projections, In's p orbital along the axis of Vzz holds 0.53 electrons, and the two across it 0.50 each on average. These counts move charge from anions to cations, so they compare only between sites with like neighbours, and to about 0.03 electron. In our tests an imbalance of under 0.2 electron followed the gradient poorly."]}, "run_times": {"this_property": ["r²SCAN+rVV10 single point with electric field gradients (14 atoms, 108 k-points): 12 s on 16 vCPUs (AMD EPYC).", "r²SCAN+rVV10 single point (14 atoms, 108 k-points): 15 s on 16 vCPUs (AMD EPYC).", "Together these used 7.2 vCPU-minutes."]}}